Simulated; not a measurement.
{"material": "Ti(0001) on CaO(110) (rock salt structure)", "family": "metal films on oxides and halides", "design": {"metal": "Ti(0001)", "substrate": "CaO(110)"}, "interface": "Ti(0001) on CaO(110) (rock salt structure)", "metal_structure": "hcp", "model": "A clean film on a clean face, at 0 K. It is strained to a common cell with at least six of its atoms to a layer, and never to a smaller one or a multiple of that, even where the two lattices match, so it usually meets the face at many different sites. The work of adhesion is the work to part them, or twice the metal's surface energy if that is less. The contact angle follows from it by the Young–Dupré equation.", "method": "r²SCAN+rVV10 with PAW at 450 eV, in the DFT code. The learned potential PET-MAD searched for the face's reconstruction and the film's placing, and DFT relaxed the lowest that it found, with the ceramic's lower half held and the film's outer layers rigid. There is no dipole correction. Each material's crystal and surface energy, and an insulator's band edges, were calculated once beforehand, and aren't among this design's timed runs.", "check_against_measurements": {"summary": "The work of adhesion was compared with published wetting, mostly read at second hand (Harding 1970, Ogino 1973, Li 1992, Gladkikh 2015, and others). Nearly all is of liquid drops, whose works were divided by 0.78, the median ratio of the liquids' measured tensions to the calculated surface energies. On 46 pairs, changes were 0.73 J/m² off, against 0.84 for predicting none, but changes of substrate alone were no better than predicting none, and Fe, Co and Ni on silica came out about 1 J/m² too low. So the least change is supported only for a change of metal. A single contact angle, fitted to all pairs, does better, at 0.60. Pairs that reacted in the laboratory were left out, though some are allowed here, such as Ti on MgO. The angle was not scored, and the height and the barrier are unchecked. Three pairs that were found later, on Y₂O₃ and BaTiO₃, were missed by 0.4 to 0.6 J/m², and leave those figures nearly as they are. Only 16 of the listed crystals were compared, so the rest are unchecked, as are films of Sb, Bi and compounds.", "properties": {"work of adhesion": {"bar": "missed, with an error in a change of 0.73 J/m² where at most 0.45 was allowed, and 73% of signs right where 80% were needed", "least_change_taken_as_resolved": "0.8 J/m²"}}, "failed": {"a work of adhesion's change between two substrates": "an error in a change of 0.68 J/m², against a bar of 0.45 and 0.60 for predicting no change"}}, "caution": "Some of these results are doubtful; see the notes after them.", "work_of_adhesion_J_per_m2": 2.73, "work_to_part_J_per_m2": 2.73, "work_to_part_before_sides_relax_J_per_m2": 3.5, "work_to_part_by_PET_MAD_J_per_m2": 2.47, "contact_angle_degrees": 82, "metal_surface_energy_J_per_m2": 2.4, "ceramic_surface_energy_mean_of_both_faces_J_per_m2": 1.89, "first_layer_above_highest_ceramic_atom_angstrom": 2.27, "first_layer_to_nearest_ceramic_atom": {"Ti–Ca": {"least_angstrom": 2.95, "mean_angstrom": 3.15}, "Ti–O": {"least_angstrom": 1.92, "mean_angstrom": 2.94}}, "in_the_top_angstrom_of_a_cell_of_the_bare_face": "1 Ca and 1 O", "area_angstrom2": 113.1, "film_principal_strains": [0.01, -0.0575], "angle_as_laid_between_film_shortest_in_plane_bond_and_face_shortest_repeat_degrees": 6.2, "k_mesh": [4, 2, 1], "electron_barrier_with_HSE06_edges_eV": 1.08, "ceramic_HSE06_gap_on_its_mesh_eV": 5.31, "barrier_range_over_the_middle_atoms_eV": 0.5, "barrier_definition": "The bulk's HSE06 conduction edge, lined up on the electrostatic potential at the slab's middle atoms, less the slab's r²SCAN+rVV10 Fermi level. The range is the span of those atoms' line-ups. That span is between single sites of a thin, relaxed slab, and isn't the mean's error. In 173 test designs the innermost atoms alone moved the mean by at most about 0.25 eV.", "bulk_HSE06_and_r2SCAN_edges_seconds_on_16_CPUs": 8, "structure_relaxed_by_PET_MAD": {"cell_angstrom": [[3.38, 4.78, 0.0], [-16.899, 9.559, 0.0], [0.0, 0.0, 27.351]], "elements": ["Ca", "Ca", "Ca", "Ca", "Ca", "Ca", "Ca", "O", "O", "O", "O", "O", "O", "O", "Ca", "Ca", "Ca", "Ca", "Ca", "Ca", "Ca", "O", "O", "O", "O", "O", "O", "O", "Ca", "Ca", "Ca", "Ca", "Ca", "Ca", "Ca", "O", "O", "O", "O", "O", "O", "O", "Ca", "Ca", "Ca", "Ca", "Ca", "Ca", "Ca", "O", "O", "O", "O", "O", "O", "O", "Ca", "Ca", "Ca", "Ca", "Ca", "Ca", "Ca", "O", "O", "O", "O", "O", "O", "O", "Ti", "Ti", "Ti", "Ti", "Ti", "Ti", "Ti", "Ti", "Ti", "Ti", "Ti", "Ti", "Ti", "Ti", "Ti", "Ti", "Ti", "Ti", "Ti", "Ti", "Ti", "Ti", "Ti", "Ti", "Ti", "Ti", "Ti", "Ti", "Ti", "Ti", "Ti", "Ti", "Ti", "Ti", "Ti", "Ti", "Ti", "Ti", "Ti", "Ti", "Ti", "Ti", "Ti", "Ti", "Ti", "Ti", "Ti", "Ti", "Ti", "Ti", "Ti", "Ti", "Ti", "Ti", "Ti", "Ti", "Ti", "Ti", "Ti", "Ti", "Ti", "Ti", "Ti", "Ti"], "positions_angstrom": [[-11.832, 11.95, 5.5], [-11.832, 7.17, 5.5], [-5.073, 7.17, 5.5], [-8.452, 7.17, 5.5], [-1.693, 7.17, 5.5], [1.687, 2.391, 5.5], [-1.693, 2.391, 5.5], [-11.828, 9.559, 5.531], [-8.449, 9.559, 5.531], [-5.069, 4.779, 5.531], [-5.069, 9.559, 5.531], [-1.689, 4.779, 5.531], [-15.208, 9.559, 5.531], [1.691, 4.779, 5.531], [-13.518, 9.558, 7.042], [-10.138, 9.558, 7.042], [-6.759, 4.778, 7.042], [-6.759, 9.558, 7.042], [-3.379, 4.778, 7.042], [-13.518, 14.338, 7.042], [0.001, 4.778, 7.042], [-13.52, 11.95, 7.043], [-10.14, 11.95, 7.043], [-6.76, 7.17, 7.043], [-10.14, 7.17, 7.043], [-3.38, 7.17, 7.043], [-0.001, 2.39, 7.043], [-3.38, 2.39, 7.043], [-11.829, 11.949, 8.796], [-11.829, 7.17, 8.796], [-5.07, 7.17, 8.796], [-8.45, 7.17, 8.796], [-1.69, 7.17, 8.796], [1.69, 2.39, 8.796], [-1.69, 2.39, 8.796], [-11.829, 9.56, 8.796], [-8.45, 9.56, 8.796], [-5.07, 4.78, 8.796], [-8.45, 4.78, 8.796], [-1.69, 4.78, 8.796], [-15.209, 9.56, 8.796], [1.69, 4.78, 8.796], [-13.503, 9.554, 10.466], [-10.127, 9.557, 10.465], [-6.773, 4.79, 10.461], [-6.765, 9.569, 10.463], [-3.383, 4.786, 10.464], [-16.898, 9.556, 10.466], [-0.001, 4.78, 10.47], [-13.545, 11.961, 10.492], [-10.149, 11.95, 10.477], [-6.755, 7.177, 10.474], [-10.142, 7.174, 10.476], [-3.358, 7.161, 10.487], [-0.016, 2.39, 10.51], [-3.361, 2.385, 10.506], [-11.848, 11.931, 12.089], [-11.836, 7.148, 12.086], [-5.052, 7.194, 12.081], [-8.441, 7.2, 12.084], [-1.659, 7.198, 12.133], [1.663, 2.362, 12.146], [-1.688, 2.391, 12.179], [-11.759, 9.548, 12.132], [-8.431, 9.566, 12.192], [-5.143, 4.81, 12.165], [-5.114, 9.582, 12.117], [-1.713, 4.799, 12.29], [-15.137, 9.534, 12.196], [1.686, 4.765, 12.326], [-8.362, 9.568, 14.137], [-6.681, 11.963, 15.007], [-9.764, 11.885, 15.03], [-11.188, 14.256, 14.076], [-8.146, 14.308, 14.046], [-9.427, 16.578, 15.066], [-12.342, 16.649, 15.139], [-15.136, 16.715, 15.176], [-17.92, 16.835, 15.112], [-10.717, 19.044, 14.083], [-13.426, 19.125, 14.05], [-16.191, 19.199, 14.072], [-19.115, 19.2, 14.056], [-22.158, 19.155, 14.029], [-17.466, 21.66, 15.044], [-20.503, 21.559, 15.006], [-6.551, 9.769, 16.627], [-4.936, 12.428, 17.253], [-6.776, 14.152, 16.674], [-9.661, 14.054, 16.782], [-8.299, 11.534, 17.269], [-7.912, 16.401, 17.28], [-10.878, 16.474, 17.334], [-13.766, 16.626, 17.39], [-16.603, 16.83, 17.384], [-12.589, 14.122, 16.756], [-15.456, 14.251, 16.744], [-14.883, 19.19, 16.73], [-17.747, 19.328, 16.775], [-20.623, 19.413, 16.834], [-19.435, 16.985, 17.321], [-18.949, 21.866, 17.274], [-7.943, 9.694, 19.538], [-6.253, 12.084, 19.538], [-8.999, 12.383, 19.538], [-11.745, 12.682, 19.538], [-7.309, 14.773, 19.538], [-10.055, 15.071, 19.538], [-12.801, 15.37, 19.538], [-15.547, 15.669, 19.538], [-18.294, 15.968, 19.538], [-11.111, 17.76, 19.538], [-13.858, 18.059, 19.538], [-16.604, 18.357, 19.538], [-19.35, 18.656, 19.538], [-22.096, 18.955, 19.538], [-17.66, 21.046, 19.538], [-20.406, 21.345, 19.538], [-6.464, 10.391, 21.851], [-4.774, 12.781, 21.851], [-7.52, 13.08, 21.851], [-10.266, 13.378, 21.851], [-9.21, 10.69, 21.851], [-8.576, 15.768, 21.851], [-11.323, 16.067, 21.851], [-14.069, 16.366, 21.851], [-16.815, 16.664, 21.851], [-13.012, 13.677, 21.851], [-15.759, 13.976, 21.851], [-15.125, 19.054, 21.851], [-17.871, 19.353, 21.851], [-20.617, 19.652, 21.851], [-19.561, 16.963, 21.851], [-18.927, 22.042, 21.851]]}, "structure_relaxed_by_DFT": {"cell_angstrom": [[3.38, 4.78, 0.0], [-16.899, 9.559, 0.0], [0.0, 0.0, 27.351]], "elements": ["Ca", "Ca", "Ca", "Ca", "Ca", "Ca", "Ca", "O", "O", "O", "O", "O", "O", "O", "Ca", "Ca", "Ca", "Ca", "Ca", "Ca", "Ca", "O", "O", "O", "O", "O", "O", "O", "Ca", "Ca", "Ca", "Ca", "Ca", "Ca", "Ca", "O", "O", "O", "O", "O", "O", "O", "Ca", "Ca", "Ca", "Ca", "Ca", "Ca", "Ca", "O", "O", "O", "O", "O", "O", "O", "Ca", "Ca", "Ca", "Ca", "Ca", "Ca", "Ca", "O", "O", "O", "O", "O", "O", "O", "Ti", "Ti", "Ti", "Ti", "Ti", "Ti", "Ti", "Ti", "Ti", "Ti", "Ti", "Ti", "Ti", "Ti", "Ti", "Ti", "Ti", "Ti", "Ti", "Ti", "Ti", "Ti", "Ti", "Ti", "Ti", "Ti", "Ti", "Ti", "Ti", "Ti", "Ti", "Ti", "Ti", "Ti", "Ti", "Ti", "Ti", "Ti", "Ti", "Ti", "Ti", "Ti", "Ti", "Ti", "Ti", "Ti", "Ti", "Ti", "Ti", "Ti", "Ti", "Ti", "Ti", "Ti", "Ti", "Ti", "Ti", "Ti", "Ti", "Ti", "Ti", "Ti", "Ti", "Ti"], "positions_angstrom": [[-11.832, 11.95, 5.5], [-11.832, 7.17, 5.5], [-5.073, 7.17, 5.5], [-8.452, 7.17, 5.5], [-1.693, 7.17, 5.5], [1.687, 2.391, 5.5], [-1.693, 2.391, 5.5], [-11.828, 9.559, 5.531], [-8.449, 9.559, 5.531], [-5.069, 4.779, 5.531], [-5.069, 9.559, 5.531], [-1.689, 4.779, 5.531], [-15.208, 9.559, 5.531], [1.691, 4.779, 5.531], [-13.518, 9.558, 7.042], [-10.138, 9.558, 7.042], [-6.759, 4.778, 7.042], [-6.759, 9.558, 7.042], [-3.379, 4.778, 7.042], [-13.518, 14.338, 7.042], [0.001, 4.778, 7.042], [-13.52, 11.95, 7.043], [-10.14, 11.95, 7.043], [-6.76, 7.17, 7.043], [-10.14, 7.17, 7.043], [-3.38, 7.17, 7.043], [-0.001, 2.39, 7.043], [-3.38, 2.39, 7.043], [-11.829, 11.949, 8.796], [-11.829, 7.17, 8.796], [-5.07, 7.17, 8.796], [-8.45, 7.17, 8.796], [-1.69, 7.17, 8.796], [1.69, 2.39, 8.796], [-1.69, 2.39, 8.796], [-11.829, 9.56, 8.796], [-8.45, 9.56, 8.796], [-5.07, 4.78, 8.796], [-8.45, 4.78, 8.796], [-1.69, 4.78, 8.796], [-15.209, 9.56, 8.796], [1.69, 4.78, 8.796], [-13.501, 9.552, 10.468], [-10.125, 9.556, 10.469], [-6.771, 4.793, 10.47], [-6.761, 9.571, 10.47], [-3.389, 4.786, 10.483], [-16.892, 9.556, 10.482], [-0.001, 4.781, 10.485], [-13.533, 11.96, 10.454], [-10.147, 11.946, 10.44], [-6.753, 7.182, 10.437], [-10.14, 7.175, 10.438], [-3.366, 7.164, 10.45], [-0.006, 2.397, 10.476], [-3.369, 2.38, 10.473], [-11.852, 11.929, 12.065], [-11.84, 7.143, 12.057], [-5.05, 7.199, 12.062], [-8.439, 7.215, 12.051], [-1.67, 7.195, 12.109], [1.669, 2.37, 12.12], [-1.689, 2.394, 12.148], [-11.759, 9.542, 12.111], [-8.426, 9.57, 12.174], [-5.151, 4.809, 12.146], [-5.109, 9.595, 12.107], [-1.745, 4.794, 12.248], [-15.115, 9.536, 12.16], [1.736, 4.77, 12.269], [-8.369, 9.569, 14.136], [-6.671, 12.009, 14.994], [-9.755, 11.931, 14.979], [-11.166, 14.252, 14.039], [-8.143, 14.281, 14.022], [-9.394, 16.634, 14.999], [-12.298, 16.683, 15.063], [-15.131, 16.712, 15.096], [-17.958, 16.806, 15.046], [-10.725, 19.056, 14.066], [-13.438, 19.125, 14.104], [-16.19, 19.19, 14.074], [-19.119, 19.21, 14.046], [-22.135, 19.198, 14.022], [-17.483, 21.624, 14.988], [-20.472, 21.579, 14.969], [-6.547, 9.818, 16.645], [-4.944, 12.48, 17.166], [-6.813, 14.193, 16.672], [-9.688, 14.122, 16.723], [-8.332, 11.561, 17.182], [-7.933, 16.459, 17.202], [-10.86, 16.524, 17.252], [-13.741, 16.651, 17.283], [-16.606, 16.826, 17.273], [-12.579, 14.18, 16.684], [-15.438, 14.282, 16.735], [-14.886, 19.202, 16.735], [-17.753, 19.34, 16.75], [-20.624, 19.442, 16.832], [-19.446, 16.983, 17.229], [-18.938, 21.874, 17.204], [-7.966, 9.658, 19.484], [-6.276, 12.048, 19.484], [-9.022, 12.347, 19.484], [-11.768, 12.646, 19.484], [-7.332, 14.737, 19.484], [-10.078, 15.036, 19.484], [-12.825, 15.334, 19.484], [-15.571, 15.633, 19.484], [-18.317, 15.932, 19.484], [-11.135, 17.724, 19.484], [-13.881, 18.023, 19.484], [-16.627, 18.322, 19.484], [-19.373, 18.62, 19.484], [-22.119, 18.919, 19.484], [-17.683, 21.01, 19.484], [-20.429, 21.309, 19.484], [-6.488, 10.356, 21.797], [-4.798, 12.745, 21.797], [-7.544, 13.044, 21.797], [-10.29, 13.343, 21.797], [-9.234, 10.654, 21.797], [-8.6, 15.733, 21.797], [-11.346, 16.032, 21.797], [-14.092, 16.33, 21.797], [-16.838, 16.629, 21.797], [-13.036, 13.642, 21.797], [-15.782, 13.94, 21.797], [-15.148, 19.019, 21.797], [-17.894, 19.318, 21.797], [-20.64, 19.616, 21.797], [-19.584, 16.928, 21.797], [-18.95, 22.006, 21.797]]}, "notes_on_the_results": {"warnings": ["The first layer's atoms have moved sideways against one another by 0.8 Å in rms, so that layer has turned or rearranged under the rest of the film, and the results are for that structure. In PET-MAD this placing takes 2.47 J/m² to part, against a median of 2.44 for all 16."]}, "run_times": ["search of a film's placings with PET-MAD (134 atoms): 117 s on 16 vCPUs (AMD EPYC).", "r²SCAN+rVV10 relaxation of a slab, 6 runs (64 to 134 atoms): 46 to 3,680 s each on 16 vCPUs (AMD EPYC, Intel Xeon).", "r²SCAN+rVV10 levels of a slab (134 atoms): 179 s on 16 vCPUs (Intel Xeon)."]}